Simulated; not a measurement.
{"formula": "ScRhPdSn", "space_group": "F-43m", "property": "orbital make-up of the electronic states", "method": {"name": "r²SCAN, with Löwdin's projections of the states", "program": "our DFT code", "known_error": "In our tests on 61 crystals, our DFT code and VASP agreed within 0.05 eV on a centre and 1 point on a share nine times in ten, but another choice of orbitals often changes a share by 10 to 60% of itself, and typically moves a centre by 0.1 eV, or by 0.3 for an early metal's d and 0.7 for a metal's p."}, "notes": ["Our DFT code projects the states on free atoms' orbitals, made orthogonal by Löwdin's method, and our own script averages over energy, so counts and shares are approximate.", "A shell's centre is the mean energy of the middle 80% of its filled states, over all its element's atoms, and its marks are the means around their 10% and 90% points. Its count includes its share of the bonds, so a formally empty shell has one too.", "Energies are from the Fermi level, and states are counted down to −12 eV, or −17 for Sc 3d, Sn 5s and Sn 5p. A shell may have gaps between its marks, so its centre is a mean and needn't be a level. Weight in a distant band can pull a mark far out, and the centre too.", "Densities of states are of both spins, and are converged to about 5%, except beside narrow peaks and in dips. Those at the Fermi level are averaged over about 0.1 eV, so beside a steep edge they take in its tail.", "The rest of the states lies in shells that aren't named, such as most elements' outer s, or in no orbital, as between the atoms. Most metals' empty p shells aren't projected on, so their neighbours' counts and shares take in part of that weight.", "The d shell of Sc is wide enough to take in part of the neighbours' states, so its weight in the filled states and at the Fermi level can be too high.", "These states are calculated without spin–orbit coupling, which would split Sn 5p."], "structure": {"cell": {"a": 6.473}, "sites": [["Sc", "4a", 0, 0, 0], ["Rh", "4c", 0.25, 0.25, 0.25], ["Pd", "4d", 0.75, 0.75, 0.75], ["Sn", "4b", 0.5, 0.5, 0.5]], "relaxed_in": "r²SCAN", "starting_structure": "a calculated one from the Alexandria database"}, "values": {"filled_shells": {"Sc 3d": {"electrons_per_atom": 1.8, "centre_eV": -2.71, "lower_mark_eV": -5.8, "upper_mark_eV": -0.4}, "Rh 4d": {"electrons_per_atom": 8.5, "centre_eV": -2.52, "lower_mark_eV": -4.4, "upper_mark_eV": -1.1}, "Pd 4d": {"electrons_per_atom": 9.3, "centre_eV": -3.69, "lower_mark_eV": -4.9, "upper_mark_eV": -2.0}, "Sn 5s": {"electrons_per_atom": 1.3, "centre_eV": -8.5, "lower_mark_eV": -9.5, "upper_mark_eV": -3.5}, "Sn 5p": {"electrons_per_atom": 2.9, "centre_eV": -3.75, "lower_mark_eV": -5.6, "upper_mark_eV": -0.6}}, "states_at_the_fermi_level_per_eV_per_atom": 0.58, "mean_states_per_eV_per_atom_in_ranges_from_the_fermi_level": {"−1.5 to 0 eV": 0.46, "−0.3 to 0 eV": 0.68, "0 to 0.3 eV": 0.53, "0 to 1.5 eV": 0.43}, "shares_at_the_fermi_level_percent": {"Rh 4d": 31, "Sn 5p": 22, "Sc 3d": 21, "Pd 4d": 14, "Sn 5s": 2, "the rest": 9}, "states_at_the_fermi_level_per_eV_per_atom_of_its_element": {"Sc 3d": 0.5, "Rh 4d": 0.72, "Pd 4d": 0.32, "Sn 5s": 0.052, "Sn 5p": 0.51}}, "ground_state": {"method": "r²SCAN", "program": "our DFT code", "energy_above_hull_meV_per_atom": 44, "magnetic_order": "none"}, "notes_on_the_results": {"notes": ["Within 1.5 eV of the Fermi level the density of states, per eV and atom and averaged over about 0.1 eV, is highest (0.85) at −0.45 eV. It stays above half of that from −0.68 to +0.97 eV. Within 1.5 eV of the Fermi level it is lowest (0.14) at −1.00 eV."]}, "run_times": {"this_property": ["Our DFT code, r²SCAN single point with density of states (4 atoms, 10×10×10 k-mesh, 18×18×18 k-mesh for the density of states): 24 s on 4 vCPUs (AMD EPYC)."]}}